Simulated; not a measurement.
{"formula": "HfZrAl2", "space_group": "P4/mmm", "property": "orbital make-up of the electronic states", "method": {"name": "r²SCAN, with Löwdin's projections of the states", "program": "our DFT code", "known_error": "In our tests on 61 crystals, our DFT code and VASP agreed within 0.05 eV on a centre and 1 point on a share nine times in ten, but another choice of orbitals often changes a share by 10 to 60% of itself, and typically moves a centre by 0.1 eV, or by 0.3 for an early metal's d and 0.7 for a metal's p."}, "notes": ["Our DFT code projects the states on free atoms' orbitals, made orthogonal by Löwdin's method, and our own script averages over energy, so counts and shares are approximate.", "A shell's centre is the mean energy of the middle 80% of its filled states, over all its element's atoms, and its marks are the means around their 10% and 90% points. Its count includes its share of the bonds, so a formally empty shell has one too.", "Energies are from the Fermi level, and states are counted down to −17 eV. A shell may have gaps between its marks, so its centre is a mean and needn't be a level. Weight in a distant band can pull a mark far out, and the centre too.", "Densities of states are of both spins, and are converged to about 5%, except beside narrow peaks and in dips. Those at the Fermi level are averaged over about 0.1 eV, so beside a steep edge they take in its tail.", "The rest of the states lies in shells that aren't named, such as most elements' outer s, or in no orbital, as between the atoms. Most metals' empty p shells aren't projected on, so their neighbours' counts and shares take in part of that weight.", "These states are calculated without spin–orbit coupling, which would split Hf 5d."], "values": {"filled_shells": {"Hf 5d": {"electrons_per_atom": 3.1, "centre_eV": -1.92, "lower_mark_eV": -5.0, "upper_mark_eV": -0.3}, "Zr 4d": {"electrons_per_atom": 3.3, "centre_eV": -1.82, "lower_mark_eV": -4.7, "upper_mark_eV": -0.3}, "Al 3p": {"electrons_per_atom": 2.2, "centre_eV": -2.82, "lower_mark_eV": -6.2, "upper_mark_eV": -0.8}}, "states_at_the_fermi_level_per_eV_per_atom": 0.65, "mean_states_per_eV_per_atom_in_ranges_from_the_fermi_level": {"−1.5 to 0 eV": 0.66, "−0.3 to 0 eV": 0.77, "0 to 0.3 eV": 0.61, "0 to 1.5 eV": 0.51}, "shares_at_the_fermi_level_percent": {"Hf 5d": 38, "Zr 4d": 35, "Al 3p": 19, "the rest": 8}, "states_at_the_fermi_level_per_eV_per_atom_of_its_element": {"Hf 5d": 0.99, "Zr 4d": 0.92, "Al 3p": 0.25}}, "structure": {"cell": {"a": 4.259, "c": 4.169}, "sites": [["Hf", "1a", 0, 0, 0], ["Zr", "1c", 0.5, 0.5, 0], ["Al", "2e", 0, 0.5, 0.5]], "relaxed_in": "r²SCAN", "starting_structure": "a calculated one from the Alexandria database"}, "ground_state": {"method": "r²SCAN", "program": "our DFT code", "energy_above_hull_meV_per_atom": 82, "magnetic_order": "none"}, "notes_on_the_results": {"notes": ["Within 1.5 eV of the Fermi level the density of states, per eV and atom and averaged over about 0.1 eV, is highest (0.81) at −0.25 eV. Within 1.5 eV of the Fermi level it is lowest (0.37) at +0.85 eV.", "The remaining notes are on the crystal's structure and ground state.", "Another structure of this formula, one from Alexandria in space group Amm2, lies 49 meV per atom below the crystal."]}, "run_times": {"this_property": ["Our DFT code, r²SCAN single point with density of states (4 atoms, 576 k-points, 16×16×16 k-mesh for the density of states): 19 s on 4 vCPUs (Intel Xeon)."]}}